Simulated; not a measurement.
{"formula": "Sr2AlSbO6", "space_group": "Fm-3m", "property": "surface energy and band edges", "of": {"face": "(3 1 1)", "termination": "half a plane of Sb, with SrO3 at 0.58 Å beneath it as cut"}, "method": {"name": "r²SCAN on a slab, with HSE06 for the band edges that are marked so", "program": "dft", "known_error": "In our tests on ten faces, ionisation energies were on average 0.4 eV off in HSE06 and 0.8 in r²SCAN, and up to 1.1 and 1.7 too low (MgO), and seven faces' affinities 0.3 and 0.4 eV off on average, and up to 0.9 and 1.2; the surface energy is untested."}, "notes": ["The band edges are the crystal's own, and leave out the face's states in the gap.", "The cut leaves half of one plane on each side, and a face that ends in a whole plane can have very different values.", "The cut breaks 28.0 Sr–O (2.75 Å), 6.0 Sb–O (1.97 Å) and 4.0 Al–O (1.91 Å) bonds per nm², for the two new faces together.", "The slab is bare and stoichiometric. A learned potential (PET-OMat) chose its cut and starting positions, from which r²SCAN relaxed it, with its middle held. A reconstruction may have been missed.", "The values leave out spin–orbit coupling.", "The remaining notes are on the crystal's structure and ground state.", "The gap in r²SCAN is typically 20 to 30% too narrow, by our tests."], "caution": "Some of these results are doubtful; see the notes after them.", "values": {"surface_energy_J_per_m2": 1.45, "ionisation_energy_eV": 5.41, "electron_affinity_eV": 2.27, "ionisation_energy_hse06_eV": 6.15, "electron_affinity_hse06_eV": 2.02, "gap_at_face_eV": 2.57, "filled_surface_states_above_valence_top_eV": 0.57, "tensile_surface_stress_averaged_over_directions_N_per_m": 0.8, "outer_atoms_move_out_from_slab_middle_A": {"Sb": 0.27}}, "structure": {"cell": {"a": 7.771}, "sites": [["Sr", "8c", 0.25, 0.25, 0.25], ["Al", "4a", 0, 0, 0], ["Sb", "4b", 0.5, 0.5, 0.5], ["O", "24e", 0.2464, 0, 0]], "relaxed_in": "r²SCAN", "starting_structure": "a calculated one from the Open Quantum Materials Database", "slab": {"atoms": 160, "thickness_A": 18.7, "surface_cell": {"a": 5.5, "b": 18.23, "gamma": 90.0}}}, "ground_state": {"method": "r²SCAN", "program": "dft", "energy_above_hull_meV_per_atom": 0, "magnetic_order": "none"}, "notes_on_the_results": {"notes": ["Relaxing forms new O–O bonds of 1.55 Å.", "Another cut of this face, which the learned potential puts about as low or lower, wasn't calculated to the end or failed a check."]}, "run_times": {"this_property": ["The learned potential PET-OMat, first guess at the structure, which DFT may not use (10 atoms): 8 s on 4 vCPUs (Intel Xeon).", "The learned potential PET-OMat, screening and relaxations of candidate slabs, 3 runs (at most 128 atoms): from 2.1 min (1 face) to 4.9 min (8 faces) on 16 vCPUs, summing to 9.5 min.", "r²SCAN single point, 8 runs: from 9 s (10 atoms, 112 k-points) to 76 s (10 atoms, 1,680 k-points) on 4 vCPUs (AMD EPYC), summing to 4.5 min.", "r²SCAN single point, 9 runs: from 12 s (20 atoms, 88 k-points) to 3.0 min (80 atoms, 60 k-points, cell with vacuum) on 16 vCPUs (AMD EPYC), summing to 8.7 min.", "r²SCAN relaxation in a fixed cell (30 atoms, 9 k-points, cell with vacuum, 5 steps): 31 s on 4 vCPUs (AMD EPYC).", "r²SCAN relaxation in a fixed cell, 5 runs (cell with vacuum): from 17 s (50 atoms, 9 k-points, 6 steps) to 81 s (160 atoms, 3 k-points, 9 steps) on 16 vCPUs (AMD EPYC), summing to 4.0 min.", "r²SCAN single point with band energies, 3 runs (cell with vacuum): from 30 s (50 atoms, 16 k-points, bands at 17 k-points) to 4.1 min (160 atoms, 8 k-points, bands at 13 k-points) on 16 vCPUs (AMD EPYC), summing to 7.0 min.", "r²SCAN single point with band energies (10 atoms, 4×4×4 k-mesh, bands at 1 k-point): 6 s on 4 vCPUs (AMD EPYC).", "HSE06 single point (10 atoms, 4×4×4 k-mesh): 8 s on 16 vCPUs (Intel Xeon).", "HSE06 single point, 3 runs (cell with vacuum): from 25 s (30 atoms, 9 k-points) to 2.4 min (100 atoms, 3 k-points) on 16 vCPUs (AMD EPYC), summing to 4.3 min.", "Together these used 9.3 vCPU-hours.", "These runs were for 4 cuts of its faces together."]}}